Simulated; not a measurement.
{"formula": "Hf3TiO8", "space_group": "P-1", "property": "Seebeck coefficient against doping and temperature", "of": {"carriers": "electrons"}, "method": {"name": "Boltzmann equation at a constant relaxation time, on r²SCAN's bands with spin–orbit coupling", "program": "The DFT code and BoltzTraP2 26.3.1", "known_error": "In our only tests with gaps over 1 eV in r²SCAN, on three oxides and TiCoSb, whose gaps reach 2.2 eV, it fell short of all 14 measured coefficients, typically by a third. Our checks add no k-points between the lines that a note describes, so a value can occasionally be off by several times what they show, above all where many bands cross near an edge, as in a supercell."}, "notes": ["Each mass is that of one parabolic band with as many electrons and the same conductivity or Seebeck coefficient.", "The values without an axis are for grains of all orientations side by side. In so low a symmetry the axes are the conductivity's principal ones, which are found anew at each doping and temperature.", "While one sign of carrier conducts, the coefficient depends on how the relaxation time changes with energy, and not on its length. The second set of values has scattering in proportion to the density of states, which in doped crystals missed measurements by more, nearly always falling short, and sometimes had the wrong sign.", "Doping only moves the Fermi level in the static crystal's bands, which is crude at 10²¹ per cm³. Phonon drag and polarons are left out, and whether the crystal can be so doped or so heated isn't calculated.", "The remaining notes are on the crystal's structure and ground state.", "In a wide-gap oxide of Ti, V, Nb, Ta, Mo or W, the gap in r²SCAN is typically 0 to 15% below the measured edge of absorption, by our tests."], "caution": "Some of these results are doubtful; see the notes after them.", "values": {"net_doping_per_cm3": [1e+18, 1e+19, 1e+20, 1e+21], "seebeck_coefficient_microvolt_per_K": {"300 K": [-771, -572, -374, -175], "600 K": [-815, -617, -418, -218], "900 K": [-843, -645, -446, -246]}, "seebeck_coefficient_with_scattering_by_density_of_states_microvolt_per_K": {"300 K": [-738, -539, -341, -144], "600 K": [-809, -610, -412, -215], "900 K": [-855, -656, -458, -262]}, "seebeck_coefficient_by_axis_microvolt_per_K": {"best conducting": {"300 K": [-766, -567, -369, -168], "600 K": [-806, -607, -408, -207], "900 K": [-830, -632, -433, -233]}, "second": {"300 K": [-775, -577, -379, -184], "600 K": [-831, -632, -434, -235], "900 K": [-860, -662, -463, -264]}, "third": {"300 K": [-792, -594, -395, -195], "600 K": [-837, -638, -440, -240], "900 K": [-868, -670, -471, -272]}}, "conductivity_over_relaxation_time_1e18_per_ohm_m_s": {"300 K": [0.0018, 0.018, 0.18, 1.6], "600 K": [0.0009, 0.009, 0.089, 0.81], "900 K": [0.0006, 0.006, 0.06, 0.56]}, "conductivity_over_relaxation_time_by_axis_1e18_per_ohm_m_s": {"best conducting": {"300 K": [0.0039, 0.039, 0.38, 3.3], "600 K": [0.0018, 0.018, 0.18, 1.6], "900 K": [0.0011, 0.011, 0.11, 1.0]}, "second": {"300 K": [0.0009, 0.009, 0.088, 0.77], "600 K": [0.00048, 0.0048, 0.048, 0.44], "900 K": [0.00034, 0.0034, 0.034, 0.32]}, "third": {"300 K": [0.00078, 0.0078, 0.077, 0.7], "600 K": [0.00044, 0.0044, 0.044, 0.41], "900 K": [0.00033, 0.0033, 0.033, 0.32]}}, "fermi_level_above_the_conduction_band_bottom_eV": {"300 K": [-0.19, -0.13, -0.07, 0.0], "600 K": [-0.43, -0.31, -0.19, -0.07], "900 K": [-0.68, -0.5, -0.32, -0.14]}, "conductivity_mass_in_electron_masses": {"300 K": [15, 15, 15, 18], "600 K": [31, 31, 32, 35], "900 K": [47, 47, 47, 50]}, "seebeck_mass_in_electron_masses": {"300 K": [8.6, 8.6, 8.5, 7.7], "600 K": [6.0, 6.0, 6.0, 5.6], "900 K": [5.0, 5.0, 5.0, 4.7]}, "highest_power_factor_over_relaxation_time_1e10_W_per_m_K2_s": {"300 K": 4.9, "600 K": 3.9, "900 K": 3.4}, "doping_at_that_power_factor_per_cm3": {"300 K": 8e+20, "600 K": 1e+21, "900 K": 1e+21}, "seebeck_coefficient_at_that_power_factor_microvolt_per_K": {"300 K": -195, "600 K": -218, "900 K": -246}, "gap_of_these_bands_eV": 3.32}, "structure": {"cell": {"a": 5.044, "b": 5.26, "c": 10.203, "alpha": 90.66, "beta": 90.83, "gamma": 99.17}, "sites": [["Hf", "2i", 0.2154, 0.2859, 0.4804], ["Hf", "2i", 0.2183, 0.2916, 0.9786], ["Hf", "2i", 0.2201, 0.794, 0.7704], ["Ti", "2i", 0.2484, 0.7938, 0.2731], ["O", "2i", 0.0391, 0.0346, 0.6243], ["O", "2i", 0.0505, 0.0217, 0.1219], ["O", "2i", 0.0613, 0.533, 0.6248], ["O", "2i", 0.0633, 0.5293, 0.1342], ["O", "2i", 0.4273, 0.6471, 0.407], ["O", "2i", 0.426, 0.6567, 0.9168], ["O", "2i", 0.4337, 0.137, 0.3383], ["O", "2i", 0.4449, 0.16, 0.8323]], "relaxed_in": "r²SCAN", "starting_structure": "an ordered model of a disordered alloy, made by putting other elements into a structure from the Materials Project or the Crystallography Open Database and relaxing it with the learned potential PET-OMat"}, "ground_state": {"method": "r²SCAN", "program": "dft", "energy_above_hull_meV_per_atom": 27, "magnetic_order": "none"}, "notes_on_the_results": {"notes": ["The electrons are so heavy that they may hop rather than move in bands, which the calculation assumes.", "The bands have a gap of 3.32 eV, against a gap of 3.32 eV without spin–orbit coupling.", "Within 0.3 eV of their bottom, the conduction bands have minima at the zone-boundary point k = (0, 0.5, −0.5) (one valley), at the zone-boundary point k = (0.5, 0, 0) (one valley, 0.06 eV higher) and at the zone-boundary point k = (0.5, −0.5, 0) (one valley, 0.17 eV higher). Here k is in the reciprocal axes of the conventional cell. Valleys with a barrier of under 15 meV between them count as one. Where two bands cross, the interpolation can make the crossing look like a valley.", "The sums count the calculated bands' states within 1.2 eV of the band edges, with BoltzTraP2's limit on the Fermi function's argument (fd._FD_XMAX) set to 60. For the second set, our script finds the mean squared velocity at each energy in bins of 0.005 meV, on up to eight randomly shifted k-meshes.", "BoltzTraP2 interpolated the bands from 1,684 k-points that symmetry leaves distinct, and misses further points near the edges by about 1 meV. The crystal's lattice planes lie up to 10.2 Å apart, so each k-point near a band edge was put on a line of 16 across the zone, at right angles to those planes. As a check, the sums were repeated with lines of half as many, and with a Fourier series that is smoother from one line to the next, each time with other random shifts. That changes the given tables of Seebeck coefficients and conductivities by 2% or less, with a coefficient's size taken as at least 86 μV/K and at most 500.", "The highest power factor is sought among the dopings of 10¹⁷ to 10²¹ per cm³ that give the coefficient the carriers' own sign, and leave the Fermi level within 0.5 eV of the gap. At 600 and 900 K it is still rising at one of those limits."]}, "run_times": {"this_property": ["r²SCAN+SOC single point with band energies, 15 runs (24 atoms, 40 k-points): from 31 s (bands at 7 k-points) to 7.0 min (bands at 135 k-points) on 16 vCPUs, summing to 40 min.", "BoltzTraP2, band interpolation and Boltzmann transport, 3 runs (24 atoms, 19 bands): from 26 s (844 irreducible k-points) to 56 s (1,684 irreducible k-points) on 4 vCPUs (AMD EPYC), summing to 2.2 min.", "BoltzTraP2, band interpolation and search for valleys (24 atoms, 19 bands, 340 irreducible k-points): 4 s on 4 vCPUs (AMD EPYC).", "Together these used 11 vCPU-hours."]}}